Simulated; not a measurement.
{"formula": "KCO", "space_group": "I4/mmm", "property": "relaxed structure and formation energy", "method": {"name": "r²SCAN", "program": "dft", "known_error": "On oxides and halides in our tests, it missed measured formation enthalpies by 0.07 eV per atom and volumes by 1% on average. Its competing phases and elements may have used any of our builds. Put on one zero, their energies agreed within 0.13 meV per atom in nine of ten, but about one magnetic run in fifty ended in another state."}, "notes": ["A learned potential took the relaxation's first steps, and DFT finished it. No distortion of lower symmetry was looked for, except any that an order of spins or orbitals brings, so the crystal may be unstable against one.", "The hull is built from a list of measured and predicted phases of these elements, in the same method. Most of those were relaxed by a learned potential and then loosely by DFT, which in a few left the potential's cell as it was.", "The formation energy is relative to bcc K, graphite and O₂ molecules.", "Our list of phases has no other structure of this formula, so none was compared.", "The gap in r²SCAN is typically 20 to 30% too narrow, by our tests."], "caution": "Some of these results are doubtful; see the notes after them.", "values": {"formation_energy_eV_per_atom": -0.932, "energy_above_hull_meV_per_atom": 357, "cohesive_energy_eV_per_atom": 4.7, "band_gap_eV": 2.86, "gap_is_direct": false, "least_direct_gap_eV": 2.87, "density_g_per_cm3": 2.3, "volume_Å3_per_atom": 16.18, "magnetic_order": "none", "dimensions_of_bonding": 3, "is_polar": false, "nearest_neighbours_Å": {"C–C": 1.23, "C–O": 1.3, "K–O": 2.63}, "neighbours": {"K": "5 O (1 at 2.63 and 4 at 2.77 Å) and 4 C at 3.01 Å [4 more C at 3.67 Å]", "C": "1 C at 1.23 Å, 1 O at 1.30 Å (C–C–O 180°) and 4 K at 3.01 Å", "O": "1 C at 1.30 Å and 5 K (1 at 2.63 and 4 at 2.77 Å)"}, "shortest_distances_of_other_pairs_Å": {"K–K": 3.59}, "lowest_mixture_of_other_formulas": [{"formula": "K2CO3", "space_group": "P2_1/c", "share_of_atoms": 0.667, "formation_energy_eV_per_atom": -1.914, "structure_is_from": "the Materials Project"}, {"formula": "KC8", "space_group": "Fddd", "share_of_atoms": 0.25, "formation_energy_eV_per_atom": -0.052, "structure_is_from": "the Materials Project"}, {"formula": "K", "share_of_atoms": 0.083}], "energy_above_that_mixture_meV_per_atom": 357}, "structure": {"cell": {"a": 3.914, "c": 12.677}, "sites": [["K", "4e", 0, 0, 0.1416], ["C", "4e", 0, 0, 0.4515], ["O", "4e", 0, 0, 0.3492]], "relaxed_in": "r²SCAN", "before_relaxation": {"source": "a calculated one from the Materials Cloud three-dimensional crystals database, as copied in the data set Massive Atomic Diversity", "space_group": "I4/mmm", "cell": {"a": 3.886, "c": 12.659}, "sites": [["K", "4e", 0, 0, 0.142], ["C", "4e", 0, 0, 0.451], ["O", "4e", 0, 0, 0.3485]]}}, "notes_on_the_results": {"notes": ["In a separate calculation of its elastic constants at 0 K, a strain lowered the structure's energy, so it came out mechanically unstable. These values are for it undistorted.", "No moments survive from a start with parallel spins.", "The band gap is indirect, from a point near k = (0.3, 0, 0) to Γ. The least direct gap lies at Γ. Here k is in the reciprocal axes of the conventional cell."]}, "run_times": {"relaxation_and_ground_state": ["r²SCAN single point, 2 runs (6 atoms): 6 s (100 k-points, spin-polarised) and 6 s (400 k-points) on 4 vCPUs (AMD EPYC).", "r²SCAN relaxation (6 atoms, 100 k-points, 5 steps): 10 s on 4 vCPUs (AMD EPYC).", "r²SCAN single point with band energies, 2 runs (6 atoms, 100 k-points): 5 s (bands at 16 k-points) and 7 s (bands at 61 k-points) on 4 vCPUs (AMD EPYC).", "Together these used 2.3 vCPU-minutes."]}}